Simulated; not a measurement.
{"formula": "NaNi2H3S2O10", "space_group": "C2/m", "property": "magnetic ground state among collinear orders", "method": {"name": "r²SCAN+U (U = 2.4 eV on Ni)", "program": "dft", "known_error": "On oxides and halides with a U in our tests, it told rightly whether a magnet has a net moment or is an antiferromagnet in 158 of 184, missed measured ordered moments by 0.3 μB on average, and gave an order to 10 of 11 that really have none. Its competing phases and elements may have used any of our builds. Put on one zero, their energies agreed within 0.13 meV per atom in nine of ten, but about one magnetic run in fifty ended in another state."}, "notes": ["The moments are spins alone, and a site's is that within a sphere whose radius is about 0.4 of its atom's shortest bond.", "A label such as O1 counts that element's sites, in the structure's order.", "In our tests on oxides of divalent Mn or Ni, the gap in r²SCAN with a U was mostly too narrow, by up to 1.8 eV."], "caution": "Some of these results are doubtful; see the notes after them.", "values": {"magnetic_order": "ferromagnetic", "kind_of_order_is_decided_in_this_method": false, "net_moment_μB_per_formula_unit": 4.0, "magnetisation_T": 0.26, "site_moments_μB": {"Ni": 1.71, "O1": 0.03, "O3": 0.05}, "list_of_orders": [{"order": "spins opposed in none of the Ni–Ni pairs at 3.09 Å, all at 4.29 Å and all at 6.76 Å", "energy_meV_per_magnetic_atom": -0.1}, {"order": "spins opposed in none of the Ni–Ni pairs at 3.09 Å, all at 4.29 Å and none at 6.76 Å", "energy_meV_per_magnetic_atom": -0.1}, {"order": "spins opposed in none of the Ni–Ni pairs at 3.09 Å, none at 4.29 Å and all at 6.76 Å", "energy_meV_per_magnetic_atom": 0.0}, {"order": "parallel spins", "energy_meV_per_magnetic_atom": 0}, {"order": "spins opposed in all of the Ni–Ni pairs at 3.09 Å, none at 4.29 Å and all at 6.76 Å", "energy_meV_per_magnetic_atom": 2.4}]}, "structure": {"cell": {"a": 8.59, "b": 6.171, "c": 7.33, "beta": 114.88}, "sites": [["Na", "2a", 0, 0, 0], ["Ni", "4f", 0.25, 0.25, 0.5], ["H", "2c", 0, 0, 0.5], ["H", "4i", 0.1904, 0, 0.7316], ["S", "4i", 0.4085, 0, 0.2078], ["O", "4i", 0.1528, 0, 0.5863], ["O", "4i", 0.2798, 0, 1.0011], ["O", "4i", 0.3138, 0, 0.3428], ["O", "8j", 0.0165, 0.3024, 0.2516]], "relaxed_in": "r²SCAN+U (U = 2.4 eV on Ni)", "starting_structure": "a calculated one from the Materials Project"}, "ground_state": {"method": "r²SCAN+U", "program": "dft", "energy_above_hull_meV_per_atom": 0}, "notes_on_the_results": {"notes": ["By their coarse meshes of k-points, the list's energies can be several meV off.", "The magnetic order is undecided, since the lowest states are too close to rank with confidence. One of them has opposed spins and no net moment, and the values are for another.", "No state is clearly lower than this one, of those found from 12 collinear starts. The list's distances and energies, per Ni, are from rougher runs with fewer k-points, on the structure relaxed from parallel spins. With the full k-points, and relaxed only where that promised a gain, the best other state lies 0.1 meV per Ni lower. That is so slight that parallel spins are shown by convention. The gap depends on the order: in r²SCAN+U and on the same k-points, another state, with opposed spins and no net moment, has a gap that is 0.17 eV wider. In the rougher runs, an opposed order at +2.5 meV per Ni has a gap in r²SCAN+U that is 0.31 eV wider than parallel spins'. The list leaves out further states, from +1.1 up."]}}